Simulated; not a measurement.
{"formula": "C26H20N4O18Tb2", "space_group": "P-1", "property": "refractive index and optical absorption", "method": {"name": "r²SCAN+rVV10 by independent particles, moved to HSE06's gap, without excitons, local fields, phonons or spin–orbit coupling", "program": "our DFT code", "known_error": "We have no test with 4f electrons held in the core, and in our tests on 54 other crystals with direct gaps over 1.2 eV, it missed the refractive index measured below the gap by 3% on average."}, "notes": ["Local fields, which are strong in a molecule or a molecular ion, would lower the index most along its bonds, and can halve the birefringence, though they hardly changed a carbonate's. The 4f electrons of Tb are held in the core, so every transition from or to them is missing, and the real crystal can absorb light below these onsets.", "Coordinates of k are in the reciprocal axes of the conventional cell.", "The remaining notes are on the crystal's structure and ground state.", "Tb is calculated as trivalent, with its 4f electrons held in the core, so their moment and levels are left out. Its PAW file is pslibrary's, regenerated with an added f projector that was set by agreement with VASP.", "Tb's filled 4f level can really lie above the anions' bands, and narrow the gap greatly.", "The gap in r²SCAN+rVV10 is usually too narrow, unless a real 4f level lies inside it."], "structure": {"cell": {"a": 8.231, "b": 9.695, "c": 9.79, "alpha": 101.66, "beta": 108.87, "gamma": 101.38}, "sites": [["N", "2i", 0.1344, 0.3326, 0.0051], ["N", "2i", 0.2678, 0.0587, 0.3441], ["H", "2i", 0.0557, 0.1208, 0.0129], ["H", "2i", 0.1467, 0.0188, 0.4917], ["H", "2i", 0.2064, 0.5398, 0.9819], ["H", "2i", 0.2173, 0.6457, 0.2163], ["H", "2i", 0.2541, 0.5975, 0.6902], ["H", "2i", 0.279, 0.7645, 0.774], ["H", "2i", 0.3498, 0.8216, 0.0944], ["H", "2i", 0.3773, 0.4653, 0.8216], ["H", "2i", 0.3788, 0.2035, 0.752], ["H", "2i", 0.3832, 0.0885, 0.1908], ["Tb", "2i", 0.0967, 0.3487, 0.3299], ["C", "2i", 0.0804, 0.7167, 0.429], ["C", "2i", 0.1324, 0.1901, 0.9685], ["C", "2i", 0.1726, 0.818, 0.3621], ["C", "2i", 0.191, 0.9671, 0.4073], ["C", "2i", 0.2075, 0.9805, 0.8344], ["C", "2i", 0.2204, 0.1413, 0.8783], ["C", "2i", 0.2207, 0.4306, 0.9532], ["C", "2i", 0.233, 0.7625, 0.2511], ["C", "2i", 0.311, 0.3859, 0.8637], ["C", "2i", 0.3125, 0.2407, 0.8254], ["C", "2i", 0.306, 0.8585, 0.1848], ["C", "2i", 0.3232, 0.0062, 0.2332], ["C", "2i", 0.4879, 0.5059, 0.576], ["O", "2i", 0.01, 0.7704, 0.5151], ["O", "2i", 0.0452, 0.3749, 0.0873], ["O", "2i", 0.0652, 0.8931, 0.8256], ["O", "2i", 0.0778, 0.5842, 0.3932], ["O", "2i", 0.2146, 0.6603, 0.7567], ["O", "2i", 0.2911, 0.2, 0.3898], ["O", "2i", 0.329, 0.4755, 0.5696], ["O", "2i", 0.3351, 0.9455, 0.8093], ["O", "2i", 0.3737, 0.4555, 0.3076]], "relaxed_in": "r²SCAN+rVV10", "starting_structure": "a measured one from the Crystallography Open Database"}, "values": {"refractive_index_at_long_wavelengths": 1.78, "electronic_permittivity": 3.18, "refractive_index_at_589_nm": 1.83, "refractive_index_at_589_nm_by_polarisation": {"at 54° from c": 1.57, "at 48° from b": 1.92, "at 45° from b": 1.98}, "birefringence_at_long_wavelengths": 0.367, "birefringence_at_589_nm": 0.417, "abbe_number": 21, "onset_of_direct_absorption_at_1_per_μm_eV": 4.44, "onset_above_band_gap_eV": 0.03, "onset_of_direct_absorption_at_10_per_μm_eV": 4.5, "direct_absorption_at_589_nm_per_μm": 0, "efficiency_of_an_ideal_solar_cell_0.5_μm_thick_by_direct_absorption_percent": 0.0}, "ground_state": {"method": "r²SCAN+rVV10", "program": "our DFT code", "energy_above_hull_meV_per_atom": 280, "magnetic_order_without_4f_moments": "none"}, "notes_on_the_results": {"notes": ["Every transition is moved up by 0.97 eV, which makes the least direct gap 4.44 eV, as in HSE06. The band gap in HSE06 is 4.41 eV, and without phonons nothing is absorbed between the two.", "The transition across r²SCAN+rVV10's least direct gap, at a point near k = (0.4, −0.48, 0.1), is weak: its Kane energy 2|p|²/m is 0.03 eV, as a mean over polarisations. The first transition at that point whose mean Kane energy is 1 eV or more lies 0.50 eV higher. But absorption is strong just above that gap, so the transition across the least direct gap doesn't describe the edge.", "Some polarisation reaches 1 per μm at 4.44 eV, and at 4.60 eV all of them do, a spread of 0.16 eV. The first polarisation lies at 41° from a and the last at 51° from c, 85° apart.", "Up to 11 eV, the mean ε₂, smoothed by 0.1 eV, has peaks of 4.4 at 5.1 eV, 3.8 at 5.9 eV and 1.4 at 8.2 eV.", "The onsets share the error of HSE06's gap. In our tests on crystals other than halides to which it gave 4 to 6 eV, HSE06 missed 14 measured band gaps by 0.4 eV on average, nearly always too narrow, and 28 edges of absorption by as much, either way."]}, "run_times": {"this_property": ["Our DFT code, HSE06 single point with band energies (70 atoms, 12 k-points, bands at 8 k-points): 8.7 min on 32 vCPUs (AMD EPYC).", "Our DFT code, r²SCAN+rVV10 single point with independent-particle optics (70 atoms, 36 k-points, 315 bands, k·p interpolation between the k-points): 70 s on 16 vCPUs (AMD EPYC).", "Our DFT code, r²SCAN+rVV10 single point with independent-particle optics (70 atoms, 36 k-points, 1 k-point for the optics, 108 empty bands): 62 s on 16 vCPUs (AMD EPYC).", "Together these used 5.2 vCPU-hours."]}}